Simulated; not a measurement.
{"formula": "BaSc2Pt9", "space_group": "R-3m", "property": "electric field gradients and quadrupole couplings", "method": {"name": "r²SCAN", "program": "dft", "known_error": "These runs use's own PAW data, which differ from the ground state's."}, "notes": ["The gradients are for atoms at rest. Vzz is the tensor's principal value of largest size. A coupling is the size of eQVzz/h, for the isotope's tabulated quadrupole moment Q (Stone, IAEA, INDC(NDS)-0833, 2021). A site's number counts its element's sites in the structure's order.", "Spin–orbit coupling is left out, which can move the gradients at and beside Pt. In our tests it moved some heavy elements' by next to nothing, and Bi's in Bi₂Se₃ by over half."], "caution": "Some of these results are doubtful; see the notes after them.", "values": {"sites": {"Ba": {"Vzz_1e21_V_per_m2": 10.4, "asymmetry": 0.0, "isotope": "137Ba", "quadrupole_coupling_size_MHz": 59.6, "highest_NQR_line_MHz": 29.8}, "Sc": {"Vzz_1e21_V_per_m2": -0.07, "asymmetry": 0.0, "isotope": "45Sc", "quadrupole_coupling_size_MHz": 0.393, "highest_NQR_line_MHz": 0.084}, "Pt1": {"Vzz_1e21_V_per_m2": -18.2, "asymmetry": 0.0, "Vzz_axis": "along c"}, "Pt2": {"Vzz_1e21_V_per_m2": -17.9, "asymmetry": 0.0, "Vzz_axis": "along c"}, "Pt3": {"Vzz_1e21_V_per_m2": -21.0, "asymmetry": 0.57, "Vzz_axis": "at 39° to its shortest bond (to Pt)"}}}, "structure": {"cell": {"a": 5.409, "c": 25.98}, "sites": [["Ba", "3a", 0, 0, 0], ["Sc", "6c", 0, 0, 0.1441], ["Pt", "3b", 0, 0, 0.5], ["Pt", "6c", 0, 0, 0.3323], ["Pt", "18h", 0.1635, 0.8365, 0.2454]], "relaxed_in": "r²SCAN", "starting_structure": "a guess, made by putting other elements into a known structure and scaling its cell"}, "ground_state": {"method": "r²SCAN", "program": "dft", "energy_above_hull_meV_per_atom": 195, "magnetic_order": "none"}, "notes_on_the_results": {"notes": ["By Löwdin's projections in the DFT code, Pt1's d orbitals hold 8.91 electrons, and dxy + dx²−y² − (dxz + dyz)/2 − dz² is +0.20, with z along the axis of Vzz; Pt2's d orbitals hold 9.08 electrons, and dxy + dx²−y² − (dxz + dyz)/2 − dz² is +0.17, with z along the axis of Vzz; Pt3's d orbitals hold 8.96 electrons, and dxy + dx²−y² − (dxz + dyz)/2 − dz² is +0.14, with z along the axis of Vzz. These counts move charge from anions to cations, so they compare only between sites with like neighbours, and to about 0.03 electron. A positive imbalance makes Vzz more positive, but uneven p orbitals, which aren't counted, often outweigh it.", "The gradient at Pt1, Pt2 and Pt3 is what is left of large parts that cancel.", "At Ba and Sc, a coarser mesh of k-points may change the gradient by up to a quarter, or by 0.04 × 10²¹ V/m² where it is small.", "We haven't compared a gradient at Pt1, Pt2 and Pt3 with measurement, so the known error doesn't cover it."]}, "run_times": {"this_property": ["r²SCAN single point with electric field gradients (12 atoms, 864 k-points): 68 s on 4 vCPUs (Intel Xeon).", "r²SCAN single point with electric field gradients on a coarser k-mesh as a check (12 atoms, 500 k-points): 44 s on 4 vCPUs (Intel Xeon).", "r²SCAN single point (12 atoms, 500 k-points): 34 s on 4 vCPUs (AMD EPYC).", "Together these used 9.7 vCPU-minutes."]}}